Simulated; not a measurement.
{"material": "amorphous Ta₂O₅", "defect": "interstitial Ag", "method": "These results are calculated by density functional theory, in the hybrid HSE06 unless a key names another functional. The film is modelled by 6 periodic cells, with no surface, which were chosen from 8 for a low energy and a wide gap. First the learned potential PET-MAD-S 1.6 quenched them from the melt at about 70 K/ps, with springs to keep hot anions from pairing. r²SCAN then aged each by keeping whichever of over 100 local disturbances lowered it, and r²SCAN+rVV10 relaxed it to zero stress. Plain r²SCAN then relaxed its atoms once more. Each site is a random hollow of a cell. The film only relaxes about the defect, and isn't melted or annealed with it, so an impurity that was there during growth may be bonded otherwise. The search can move the defect by a bond or more, and to another place at each charge. Our plane-wave PAW DFT code relaxed each charge at fixed volume and spin, first in r²SCAN (500 eV) from distorted starts and from the neighbouring charges' structures, and then in HSE06 (450 eV) from the best of those, and at some sites also from the bond that two holes make in the cell with nothing added, at Γ. Spin–orbit coupling and zero-point motion are left out. Charged cells have Kumagai and Oba's correction, and vertical levels that of Gake et al., both in our own code, with the film's dielectric constants from perturbation theory in r²SCAN, at Γ in one to three of its cells. A carrier that is trapped away from the defect gets a point charge of its own, even in a neutral cell. Where such a neutral has one pair and no spin, the defect's point charge is shifted by the dipole of the ions' moves. With a distant carrier the correction is rough, and can be off by more than the error stated below.", "known_error": "In our tests, mostly on vacancies, H and main-group guests in oxides and nitrides, a site's thermodynamic level in HSE06 moved by 0.05 eV in VASP at the same structures (root mean square), by 0.2 in a cell four times as large, and by 0.2 with 60% more starts, which moved a mean of six sites by 0.1. Most hardly moved, and a few by 1 eV or more. Those starts moved HSE06's vertical levels by 0.4 eV, and formation energies in both HSE06 and r²SCAN by 0.2, apart from two sites in Si₃N₄. Where we compared them, HSE06's gaps of such cells lay from about 1.5 eV under measured ones (SiO₂ and AlN) to about 1 over (Nb₂O₅), so whether a level near an edge is in a real film's gap isn't settled.", "check_against_measurements": "In HSE06, eleven vertical levels in amorphous oxides were 0.9 eV from measured absorption, photoemission and detrapping energies (root mean square), which misses our bar of 0.6, though an absorption also has the attraction that these leave out. The error in a change was 1.2 eV, against 2.1 for predicting none. HSE06's thermodynamic levels in two silicate glasses failed against redox potentials in melts: under 80% of pairs were in order, and changes were worse than predicting none. A melt compensates each charge and these cells don't, and the errors follow the defect's charge, by about 1 eV for each unit.", "definitions": "A level is the Fermi level at which two relaxed charges are equal in energy, whatever barrier lies between them. A vertical level keeps the atoms of its first charge, and has no attraction between electron and hole. Each method's edges are its own highest filled and lowest empty levels of the same cell with nothing added. They can be tail states, and they and the film's own traps can lie on the miscoordinated atoms that a fast quench leaves. U is the level at which a charge gains an electron less that at which it loses one. It is given only at sites where every carrier is on or beside the defect, and the spin on the Ag changes in both steps with no bond between anions made or broken, so its mean needn't be the difference of the mean levels. A carrier counts as spread if under about half of it lies in a sphere of 15 atoms' volume. So small a cell can't hold a shallow, hydrogen-like state. A state with no unpaired electron is spin-restricted. Each method has its own state of each charge, which is the lowest that it found before any correction, except that one with a spread carrier has to be 0.7 eV lower to count, and one with a carrier trapped elsewhere 0.5 eV. Charges that weren't tried can be lower, as the film itself can trap further carriers. A bond is any contact within 0.45 Å of the covalent radii's sum that no third atom bridges at over 80°. But two cations, or two anions, that have two N or O neighbours in common count as bonded only if they share a filled orbital near the gap. Formation energies have the Fermi level at the method's own valence edge, and exchange atoms with fcc Ag. They leave out what the glass itself gained, where undoing the defect shows a gain. If the Ag held all the change, its formal valence would be the charge. An atom's spin or share is that in its Voronoi cell. Where a state lists contacts between the film's cations, two that have an N or O neighbour in common appear only if they share a filled orbital near the gap. A real bond can be missing from that list.", "charges_tried": ["+3", "+2", "+1", "0", "−1"], "site": "4 of 6", "place_angstrom": [5.38, 1.63, 8.16], "the_host_cells_atoms_by_number_of_bonds_in_r2scan": {"O": {"2": 60, "3": 15}, "Ta": {"4": 1, "5": 14, "6": 14, "7": 1}}, "structure_before_relaxing_made_from_the_r2scan_host": {"lattice_angstrom": [[11.385, -0.149, 0.019], [-0.15, 11.592, -0.033], [0.018, -0.032, 11.585]], "positions_angstrom": {"O1": [10.08, 2.67, 7.03], "O2": [6.6, 0.81, 3.03], "O3": [1.36, 6.99, 7.25], "O4": [3.78, 0.42, 7.86], "O5": [0.48, 7.33, 9.8], "O6": [8.26, 4.22, 11.68], "O7": [0.49, 2.14, 9.58], "O8": [6.89, 9.37, 9.47], "O9": [7.6, 3.61, 7.08], "O10": [2.51, 10.36, 0.51], "O11": [4.69, 9.65, 7.81], "O12": [7.02, 8.35, 1.96], "O13": [11.04, 9.82, 5.12], "O14": [7.84, -1.3, 3.63], "O15": [6.18, 9.3, 5.57], "O16": [6.3, 3.47, 1.63], "O17": [4.39, 12.11, 4.33], "O18": [3.3, 6.65, 11.03], "O19": [7.62, 5.57, 5.23], "O20": [2.9, 8.93, 9.8], "O21": [3.16, 3.26, 3.51], "O22": [10.96, 4.2, 2.57], "O23": [5.86, 11.61, 6.14], "O24": [5.0, 9.76, 3.15], "O25": [5.49, 5.91, 6.39], "O26": [0.71, 3.21, 4.6], "O27": [2.99, 5.38, 8.45], "O28": [10.39, 6.23, 0.28], "O29": [1.05, 8.03, 0.74], "O30": [7.23, 1.32, 10.94], "O31": [9.91, 0.61, 10.91], "O32": [1.83, 5.92, 3.08], "O33": [3.13, 7.97, 2.15], "O34": [2.7, 1.44, 5.53], "O35": [10.83, 11.57, 8.2], "O36": [8.93, 3.02, 9.53], "O37": [5.44, 6.15, 1.56], "O38": [9.92, 4.56, 5.12], "O39": [10.57, 9.06, 7.38], "O40": [4.81, 8.71, 12.05], "O41": [4.74, -0.13, -0.85], "O42": [8.76, 2.34, 4.22], "O43": [1.4, 4.73, 10.34], "O44": [5.26, 4.44, 10.68], "O45": [5.44, 7.28, 4.06], "O46": [7.19, 8.03, 7.38], "O47": [10.53, 6.99, 5.65], "O48": [8.61, 5.39, 2.57], "O49": [8.7, 2.24, 1.59], "O50": [7.46, 10.57, 0.38], "O51": [10.63, 3.26, 0.09], "O52": [1.69, 3.47, 1.33], "O53": [5.51, 6.9, 9.08], "O54": [4.97, 2.94, 6.67], "O55": [10.93, 4.89, 8.23], "O56": [8.29, 5.77, 8.56], "O57": [1.56, 8.15, 4.63], "O58": [6.59, 11.63, 8.61], "O59": [1.82, 9.71, 7.11], "O60": [1.99, 11.42, 9.68], "O61": [3.05, 2.33, 10.8], "O62": [9.18, 7.98, 10.01], "O63": [1.12, 0.97, 0.16], "O64": [9.67, 8.7, 1.1], "O65": [7.14, 6.5, 11.04], "O66": [0.72, 9.73, 2.76], "O67": [3.63, 1.03, 1.75], "O68": [6.24, 3.42, 4.28], "O69": [1.26, 0.86, 3.19], "O70": [10.63, 0.6, 5.22], "O71": [8.32, 10.63, 6.8], "O72": [10.82, 6.96, 3.08], "O73": [11.19, 9.85, 10.6], "O74": [8.25, 7.74, 4.51], "O75": [9.77, 11.05, 2.4], "Ta76": [10.14, 10.75, 6.67], "Ta77": [4.39, 1.2, 6.33], "Ta78": [9.17, 4.08, 8.09], "Ta79": [6.02, 10.81, 4.24], "Ta80": [3.07, 0.58, 0.01], "Ta81": [1.41, 4.15, 3.03], "Ta82": [7.3, 2.46, 2.95], "Ta83": [11.18, 10.98, 3.55], "Ta84": [1.27, 3.03, 11.06], "Ta85": [6.26, 4.25, 5.96], "Ta86": [4.24, 5.78, 9.75], "Ta87": [8.92, 2.14, 11.29], "Ta88": [6.42, 4.98, 0.48], "Ta89": [9.8, 4.78, 1.17], "Ta90": [3.02, 1.44, 3.56], "Ta91": [6.43, 11.18, 10.41], "Ta92": [1.08, 5.91, 8.8], "Ta93": [5.16, 7.96, 2.25], "Ta94": [10.33, 2.7, 5.2], "Ta95": [8.29, 9.75, 1.81], "Ta96": [1.19, 7.81, 2.8], "Ta97": [0.49, 8.29, 6.22], "Ta98": [10.72, 8.1, 11.14], "Ta99": [2.96, 10.22, 8.42], "Ta100": [6.54, 9.98, 7.49], "Ta101": [7.51, 7.32, 9.38], "Ta102": [2.94, 8.55, 11.71], "Ta103": [0.22, 0.26, 10.04], "Ta104": [6.63, 7.31, 5.51], "Ta105": [9.4, 6.22, 4.26], "Ag106": [5.38, 1.63, 8.16]}}, "gap_in_hse06_ev": 5.05, "gap_in_r2scan_ev": 3.94, "levels": [{"charges": "+3/+2", "above_valence_edge_in_hse06_ev": 1.58, "below_conduction_edge_in_hse06_ev": 3.47, "above_valence_edge_in_r2scan_ev": -0.03, "notes_on_hse06": ["Here a carrier lies mainly on the film's atoms beyond the defect's first neighbours at charge +3, in a trap that the film has anyway or that the defect made."]}, {"charges": "+2/+1", "above_valence_edge_in_hse06_ev": 1.03, "below_conduction_edge_in_hse06_ev": 4.02, "above_valence_edge_in_r2scan_ev": 0.58}, {"charges": "+1/0", "above_valence_edge_in_hse06_ev": 4.57, "below_conduction_edge_in_hse06_ev": 0.48, "above_valence_edge_in_r2scan_ev": 3.89}, {"charges": "0/−1", "above_valence_edge_in_hse06_ev": 4.41, "below_conduction_edge_in_hse06_ev": 0.64, "above_valence_edge_in_r2scan_ev": 3.55}, {"charges": "+3/+1", "above_valence_edge_in_hse06_ev": 1.3, "below_conduction_edge_in_hse06_ev": 3.75, "above_valence_edge_in_r2scan_ev": 0.27, "notes_on_hse06": ["Here a carrier lies mainly on the film's atoms beyond the defect's first neighbours at charge +3, in a trap that the film has anyway or that the defect made."]}, {"charges": "+1/−1", "above_valence_edge_in_hse06_ev": 4.49, "below_conduction_edge_in_hse06_ev": 0.56, "above_valence_edge_in_r2scan_ev": 3.72}], "vertical_levels": [{"from_charge": "+2", "to_charge": "+1", "above_valence_edge_in_hse06_ev": 2.25, "below_conduction_edge_in_hse06_ev": 2.8}, {"from_charge": "+1", "to_charge": "+2", "above_valence_edge_in_hse06_ev": -0.08, "below_conduction_edge_in_hse06_ev": 5.13, "notes_on_hse06": ["Here it lies within the valence band."]}, {"from_charge": "0", "to_charge": "+1", "above_valence_edge_in_hse06_ev": 3.03, "below_conduction_edge_in_hse06_ev": 2.02}, {"from_charge": "0", "to_charge": "−1", "above_valence_edge_in_hse06_ev": 5.26, "below_conduction_edge_in_hse06_ev": -0.21, "notes_on_hse06": ["Here it lies within the conduction band."]}, {"from_charge": "−1", "to_charge": "0", "above_valence_edge_in_hse06_ev": 3.14, "below_conduction_edge_in_hse06_ev": 1.91}], "u_by_charge_in_hse06_ev": {"+1": 3.54, "0": -0.16}, "states_in_hse06": [{"charge": "+3", "unpaired_electrons": 0, "carriers": "some trapped elsewhere in the film", "lowest_of_the_charges_tried_at_fermi_levels": "below 1.30 eV", "formation_energy_in_r2scan_ev": -2.35, "correction_included_in_hse06_ev": 1.0, "bonds_of_the_added_Ag": "O at 2.29, O at 2.30, O at 2.48 Å", "new_bonds_between_anions": ["O47–O72 at 1.45 Å"], "trapped_pairs": [{"what": "two holes, in a new bond", "mainly_on": [{"atom": "O47", "from_the_added_atom_angstrom": 5.9, "bonds": "O at 1.45, Ta at 2.03, Ta at 2.15 Å"}, {"atom": "O72", "from_the_added_atom_angstrom": 7.0, "bonds": "O at 1.45, Ta at 2.17, Ta at 2.27 Å"}]}], "other_minima": [{"uncorrected_energy_over_this_in_hse06_ev": 0.08, "unpaired_electrons": 0}, {"uncorrected_energy_over_this_in_hse06_ev": 0.84, "unpaired_electrons": 2}, {"uncorrected_energy_over_this_in_hse06_ev": 1.24, "unpaired_electrons": 0, "carriers": "on or beside the defect"}], "unpaired_electrons_tried_in_either_method": [0, 2], "starts": {"HSE06": 4, "r²SCAN": 32}, "largest_force_ev_per_angstrom": 0.053, "relaxed_positions_of_atoms_that_moved_over_0.15_angstrom": {"O1": [10.13, 2.4, 7.13], "O2": [5.75, 1.13, 3.35], "O4": [3.24, 0.75, 7.63], "O5": [0.3, 7.35, 9.85], "O6": [8.28, 4.15, 12.07], "O8": [6.98, 10.31, 9.18], "O9": [7.72, 3.53, 7.12], "O10": [2.59, 10.18, 0.35], "O11": [4.75, 10.36, 7.65], "O12": [7.05, 8.82, 1.8], "O13": [11.29, 9.79, 5.08], "O14": [7.6, -0.75, 3.38], "O16": [6.19, 3.52, 1.82], "O17": [4.07, 11.84, 5.0], "O18": [2.94, 6.68, 10.26], "O19": [7.59, 5.59, 5.48], "O20": [3.04, 9.12, 9.62], "O21": [3.14, 3.04, 3.82], "O22": [11.04, 4.42, 2.77], "O23": [6.36, 11.65, 6.08], "O24": [4.89, 9.83, 3.04], "O25": [5.39, 6.06, 6.22], "O26": [0.57, 3.08, 4.63], "O27": [2.83, 4.98, 8.4], "O28": [10.25, 6.4, 0.53], "O30": [7.13, 1.86, 10.78], "O33": [3.27, 7.94, 2.05], "O34": [4.96, 2.73, 6.38], "O35": [10.99, 11.4, 8.19], "O36": [9.11, 3.22, 9.69], "O37": [5.79, 6.29, 1.53], "O38": [9.86, 4.46, 5.56], "O39": [10.69, 8.84, 7.15], "O40": [4.77, 8.37, 11.78], "O41": [4.67, 0.04, -0.87], "O43": [1.22, 4.69, 10.59], "O44": [4.93, 4.61, 10.94], "O45": [5.65, 7.34, 3.82], "O47": [11.04, 6.83, 5.04], "O48": [8.67, 5.39, 2.83], "O49": [8.3, 1.84, 1.65], "O50": [7.32, 11.04, 0.22], "O51": [10.57, 3.22, 0.44], "O52": [1.64, 3.3, 1.57], "O54": [5.49, 4.46, 8.21], "O55": [11.12, 4.82, 8.33], "O56": [8.46, 5.74, 8.3], "O57": [1.9, 8.19, 4.58], "O58": [5.85, 12.63, 8.51], "O61": [2.93, 2.28, 10.92], "O62": [8.98, 8.03, 10.01], "O63": [1.02, 0.85, 0.25], "O64": [9.52, 9.04, 0.95], "O65": [7.3, 6.04, 10.8], "O68": [6.4, 3.56, 4.51], "O69": [1.71, 0.63, 3.61], "O71": [8.5, 10.55, 6.84], "O72": [10.9, 7.12, 3.62], "O74": [8.38, 7.67, 4.76], "O75": [9.9, 11.12, 2.49], "Ta76": [10.32, 10.63, 6.65], "Ta77": [4.99, 1.0, 6.97], "Ta78": [9.39, 3.94, 8.08], "Ta79": [5.84, 10.86, 4.24], "Ta80": [2.93, 0.41, 0.03], "Ta81": [1.48, 4.07, 3.21], "Ta82": [7.05, 2.49, 3.14], "Ta83": [11.41, 10.92, 3.54], "Ta84": [1.22, 2.98, 11.25], "Ta85": [6.22, 4.28, 6.35], "Ta86": [4.46, 5.51, 9.32], "Ta87": [8.89, 2.21, 11.49], "Ta89": [9.86, 4.86, 1.37], "Ta90": [3.48, 1.26, 3.55], "Ta91": [6.31, 11.78, 10.24], "Ta92": [1.2, 5.91, 9.03], "Ta93": [5.34, 8.13, 2.06], "Ta94": [10.24, 2.53, 5.27], "Ta95": [8.28, 10.27, 1.61], "Ta96": [1.54, 7.79, 2.74], "Ta97": [0.87, 8.31, 6.19], "Ta98": [10.54, 8.12, 11.11], "Ta99": [2.95, 10.45, 8.36], "Ta100": [6.72, 10.02, 7.33], "Ta101": [7.56, 7.01, 9.24], "Ta102": [2.93, 8.3, 11.41], "Ta105": [9.26, 6.0, 4.52], "Ag106": [2.29, 2.76, 8.16]}}, {"charge": "+2", "unpaired_electrons": 1, "carriers": "on or beside the defect", "formation_energy_in_r2scan_ev": -2.38, "correction_included_in_hse06_ev": 0.56, "bonds_of_the_added_Ag": "O at 2.10, O at 2.13, O at 2.16 Å", "atoms_with_most_spin": [{"atom": "Ag106", "spin": 0.45}, {"atom": "O61", "spin": 0.3, "from_the_added_atom_angstrom": 2.2, "bonds": "Ta at 2.03, Ta at 2.15, Ag at 2.16 Å"}, {"atom": "O27", "spin": 0.11, "from_the_added_atom_angstrom": 2.1, "bonds": "Ta at 1.99, Ta at 2.06, Ag at 2.10 Å"}], "other_minima": [{"uncorrected_energy_over_this_in_hse06_ev": 0.12, "unpaired_electrons": 1, "carriers": "some trapped elsewhere in the film"}, {"uncorrected_energy_over_this_in_hse06_ev": 0.21, "unpaired_electrons": 1, "carriers": "some trapped elsewhere in the film"}, {"uncorrected_energy_over_this_in_hse06_ev": 0.24, "unpaired_electrons": 1}], "unpaired_electrons_tried_in_either_method": [1], "starts": {"HSE06": 4, "r²SCAN": 27}, "largest_force_ev_per_angstrom": 0.037, "relaxed_positions_of_atoms_that_moved_over_0.15_angstrom": {"O1": [10.17, 2.47, 7.07], "O2": [5.75, 1.12, 3.36], "O3": [1.55, 6.97, 7.38], "O4": [3.29, 0.8, 7.71], "O5": [0.29, 7.38, 9.76], "O6": [8.36, 4.21, 12.12], "O8": [6.94, 10.27, 9.17], "O9": [7.78, 3.55, 7.12], "O10": [2.54, 10.2, 0.32], "O11": [4.73, 10.37, 7.6], "O12": [6.86, 8.81, 1.77], "O13": [11.21, 9.71, 5.13], "O14": [7.55, -0.81, 3.36], "O15": [6.07, 9.29, 5.46], "O16": [6.23, 3.56, 1.84], "O17": [4.06, 11.82, 5.02], "O18": [2.96, 6.68, 10.23], "O19": [7.71, 5.68, 5.55], "O20": [2.99, 9.11, 9.6], "O21": [3.17, 2.88, 3.79], "O22": [11.07, 4.05, 2.7], "O23": [6.38, 11.63, 6.04], "O24": [4.75, 9.84, 3.07], "O25": [5.42, 6.05, 6.16], "O26": [0.66, 2.97, 4.65], "O27": [2.87, 4.82, 8.55], "O28": [10.18, 6.35, 0.3], "O29": [1.0, 7.93, 0.63], "O30": [7.14, 1.84, 10.79], "O31": [9.8, 0.72, 10.94], "O32": [1.91, 5.7, 3.07], "O33": [3.08, 7.82, 1.95], "O34": [5.02, 2.74, 6.44], "O36": [9.11, 3.21, 9.69], "O37": [5.74, 6.32, 1.54], "O38": [9.89, 4.42, 5.28], "O39": [10.75, 8.95, 7.34], "O40": [4.68, 8.39, 11.78], "O41": [4.67, 0.07, -0.93], "O42": [8.71, 2.2, 4.18], "O43": [1.19, 4.77, 10.62], "O44": [5.03, 4.61, 10.95], "O45": [5.52, 7.34, 3.83], "O47": [10.7, 6.91, 5.62], "O48": [8.63, 5.3, 2.85], "O49": [8.28, 1.85, 1.66], "O50": [7.3, 11.0, 0.2], "O51": [10.59, 3.27, 0.41], "O52": [1.8, 3.22, 1.47], "O53": [5.58, 7.06, 9.17], "O54": [5.52, 4.53, 8.21], "O55": [11.15, 4.84, 8.31], "O56": [8.51, 5.73, 8.34], "O57": [1.62, 7.96, 4.54], "O58": [5.91, 12.61, 8.48], "O59": [1.9, 9.73, 6.98], "O61": [2.9, 2.32, 10.68], "O62": [8.98, 8.07, 9.93], "O64": [9.43, 8.94, 0.92], "O65": [7.33, 6.1, 10.82], "O66": [0.64, 9.48, 2.72], "O67": [3.67, 0.92, 1.63], "O68": [6.44, 3.6, 4.53], "O69": [1.7, 0.47, 3.51], "O70": [10.68, 0.44, 5.23], "O71": [8.49, 10.54, 6.85], "O72": [10.83, 6.61, 2.92], "Ta76": [10.31, 10.65, 6.68], "Ta77": [5.04, 0.99, 6.94], "Ta78": [9.43, 3.95, 8.1], "Ta79": [5.81, 10.83, 4.24], "Ta80": [2.9, 0.4, -0.03], "Ta81": [1.51, 3.92, 3.15], "Ta82": [7.07, 2.48, 3.16], "Ta83": [11.32, 10.82, 3.57], "Ta84": [1.09, 3.06, 11.24], "Ta85": [6.29, 4.32, 6.33], "Ta86": [4.52, 5.54, 9.38], "Ta87": [8.89, 2.28, 11.53], "Ta89": [9.92, 4.99, 1.5], "Ta90": [3.46, 1.13, 3.49], "Ta91": [6.32, 11.78, 10.24], "Ta92": [1.21, 5.95, 9.0], "Ta93": [5.11, 8.11, 2.09], "Ta94": [10.27, 2.56, 5.21], "Ta95": [8.18, 10.15, 1.6], "Ta96": [1.22, 7.6, 2.72], "Ta97": [0.7, 8.18, 6.22], "Ta98": [10.55, 8.1, 11.1], "Ta99": [2.91, 10.42, 8.31], "Ta100": [6.72, 9.99, 7.32], "Ta101": [7.6, 7.02, 9.24], "Ta102": [2.84, 8.28, 11.4], "Ta103": [0.06, 0.26, 10.1], "Ta104": [6.57, 7.33, 5.35], "Ta105": [9.38, 6.14, 4.48], "Ag106": [2.92, 2.72, 8.55]}}, {"charge": "+1", "unpaired_electrons": 0, "carriers": "on or beside the defect", "lowest_of_the_charges_tried_at_fermi_levels": "above 1.30 eV and below 4.49 eV", "formation_energy_in_r2scan_ev": -1.8, "correction_included_in_hse06_ev": 0.22, "bonds_of_the_added_Ag": "O at 2.29, O at 2.32, O at 2.44 Å", "other_minima": [{"uncorrected_energy_over_this_in_hse06_ev": 0.11, "unpaired_electrons": 0}], "unpaired_electrons_tried_in_either_method": [0, 2], "starts": {"HSE06": 2, "r²SCAN": 26}, "largest_force_ev_per_angstrom": 0.026, "relaxed_positions_of_atoms_that_moved_over_0.15_angstrom": {"O1": [10.19, 2.47, 7.09], "O2": [5.78, 1.15, 3.39], "O3": [1.5, 7.01, 7.39], "O4": [3.25, 0.76, 7.61], "O5": [0.31, 7.39, 9.78], "O6": [8.35, 4.23, 12.12], "O8": [6.97, 10.31, 9.17], "O9": [7.82, 3.56, 7.11], "O10": [2.52, 10.2, 0.32], "O11": [4.73, 10.35, 7.63], "O12": [6.87, 8.8, 1.77], "O13": [11.17, 9.73, 5.13], "O14": [7.55, -0.81, 3.37], "O15": [6.07, 9.3, 5.46], "O16": [6.22, 3.55, 1.82], "O17": [4.05, 11.82, 5.0], "O18": [2.95, 6.69, 10.26], "O19": [7.72, 5.71, 5.57], "O20": [2.97, 9.12, 9.59], "O21": [3.16, 2.92, 3.83], "O22": [11.04, 4.06, 2.77], "O23": [6.34, 11.64, 6.07], "O24": [4.77, 9.84, 3.07], "O25": [5.43, 6.05, 6.16], "O26": [0.68, 3.0, 4.73], "O27": [2.9, 4.96, 8.43], "O28": [10.17, 6.35, 0.31], "O30": [7.17, 1.86, 10.8], "O31": [9.82, 0.74, 10.93], "O32": [1.9, 5.73, 3.08], "O33": [3.08, 7.84, 1.96], "O34": [5.06, 2.75, 6.41], "O36": [9.12, 3.24, 9.69], "O37": [5.72, 6.32, 1.52], "O38": [9.89, 4.44, 5.32], "O39": [10.71, 8.97, 7.35], "O40": [4.68, 8.41, 11.79], "O41": [4.7, 0.06, -0.85], "O43": [1.26, 4.73, 10.6], "O44": [5.01, 4.61, 10.94], "O45": [5.52, 7.34, 3.82], "O47": [10.67, 6.93, 5.62], "O48": [8.63, 5.28, 2.86], "O49": [8.31, 1.89, 1.67], "O50": [7.32, 11.02, 0.21], "O51": [10.61, 3.29, 0.43], "O52": [1.75, 3.22, 1.54], "O53": [5.57, 7.06, 9.15], "O54": [5.58, 4.54, 8.21], "O55": [11.19, 4.83, 8.33], "O56": [8.52, 5.74, 8.33], "O57": [1.59, 7.98, 4.55], "O58": [5.85, 12.63, 8.51], "O59": [1.87, 9.74, 6.97], "O61": [2.93, 2.28, 10.88], "O62": [8.96, 8.07, 9.94], "O63": [1.02, 0.86, 0.24], "O64": [9.44, 8.95, 0.92], "O65": [7.3, 6.09, 10.8], "O66": [0.65, 9.52, 2.72], "O67": [3.66, 0.87, 1.69], "O68": [6.46, 3.65, 4.51], "O69": [1.67, 0.51, 3.54], "O71": [8.47, 10.58, 6.85], "O72": [10.83, 6.63, 2.92], "Ta76": [10.3, 10.68, 6.69], "Ta77": [4.99, 1.02, 6.97], "Ta78": [9.46, 3.98, 8.11], "Ta79": [5.81, 10.85, 4.24], "Ta80": [2.93, 0.44, -0.02], "Ta81": [1.49, 3.95, 3.21], "Ta82": [7.08, 2.5, 3.16], "Ta83": [11.31, 10.84, 3.57], "Ta84": [1.22, 3.02, 11.25], "Ta85": [6.31, 4.32, 6.33], "Ta86": [4.51, 5.53, 9.34], "Ta87": [8.93, 2.3, 11.54], "Ta89": [9.93, 4.97, 1.5], "Ta90": [3.43, 1.16, 3.52], "Ta91": [6.33, 11.81, 10.25], "Ta92": [1.27, 5.95, 9.02], "Ta93": [5.1, 8.11, 2.08], "Ta95": [8.19, 10.14, 1.6], "Ta96": [1.22, 7.61, 2.72], "Ta97": [0.67, 8.2, 6.22], "Ta98": [10.55, 8.09, 11.09], "Ta99": [2.9, 10.43, 8.29], "Ta100": [6.7, 10.01, 7.33], "Ta101": [7.58, 7.02, 9.22], "Ta102": [2.84, 8.32, 11.41], "Ta103": [0.08, 0.26, 10.12], "Ta104": [6.57, 7.34, 5.34], "Ta105": [9.37, 6.15, 4.47], "Ag106": [2.25, 2.75, 8.16]}}, {"charge": "0", "unpaired_electrons": 1, "carriers": "on or beside the defect", "formation_energy_in_r2scan_ev": 2.09, "bonds_of_the_added_Ag": "O at 2.27, O at 2.40, Ta at 2.86 Å", "atoms_with_most_spin": [{"atom": "Ta86", "spin": 0.35, "from_the_added_atom_angstrom": 2.9, "bonds": "O at 1.82, O at 1.86, O at 1.87, O at 1.99, Ag at 2.86 Å"}, {"atom": "Ag106", "spin": 0.31}], "other_minima": [{"uncorrected_energy_over_this_in_hse06_ev": -0.12, "unpaired_electrons": 1, "carriers": "some trapped elsewhere in the film"}], "unpaired_electrons_tried_in_either_method": [1], "starts": {"HSE06": 3, "r²SCAN": 27}, "largest_force_ev_per_angstrom": 0.032, "relaxed_positions_of_atoms_that_moved_over_0.15_angstrom": {"O3": [1.08, 6.87, 7.15], "O27": [2.97, 5.81, 8.4], "O37": [5.5, 6.2, 1.72], "O43": [1.55, 4.65, 10.21], "O44": [5.35, 4.61, 10.94], "O47": [10.39, 7.09, 5.56], "O48": [8.6, 5.45, 2.43], "O53": [5.62, 6.81, 9.15], "O55": [10.9, 4.88, 8.42], "O65": [7.28, 6.57, 11.12], "Ta88": [6.55, 5.1, 0.64], "Ag106": [4.29, 3.02, 9.01]}}, {"charge": "−1", "unpaired_electrons": 0, "carriers": "on or beside the defect", "lowest_of_the_charges_tried_at_fermi_levels": "above 4.49 eV", "formation_energy_in_r2scan_ev": 5.64, "correction_included_in_hse06_ev": -0.17, "bonds_of_the_added_Ag": "O at 2.38, Ta at 2.67 Å", "unpaired_electrons_tried_in_either_method": [0], "starts": {"HSE06": 2, "r²SCAN": 22}, "largest_force_ev_per_angstrom": 0.033, "relaxed_positions_of_atoms_that_moved_over_0.15_angstrom": {"O2": [6.56, 0.9, 3.19], "O3": [0.93, 6.79, 7.12], "O5": [0.58, 7.43, 9.85], "O17": [4.28, 11.96, 4.28], "O18": [3.24, 6.53, 11.16], "O27": [2.94, 6.1, 8.41], "O34": [2.57, 1.28, 5.44], "O37": [5.54, 6.18, 1.81], "O43": [1.63, 4.6, 10.11], "O44": [5.29, 4.7, 11.04], "O45": [5.33, 7.36, 4.16], "O47": [10.31, 7.16, 5.55], "O53": [5.64, 6.85, 9.17], "O54": [4.92, 2.76, 6.35], "O55": [10.88, 4.86, 8.5], "O59": [1.81, 9.51, 7.19], "O65": [7.3, 6.58, 11.14], "O68": [6.39, 3.54, 4.37], "O74": [8.09, 7.69, 4.33], "Ta77": [4.27, 1.04, 6.23], "Ta80": [3.06, 0.42, 0.01], "Ta84": [1.41, 2.98, 11.0], "Ta88": [6.54, 5.11, 0.66], "Ta102": [2.95, 8.36, 11.71], "Ag106": [4.53, 3.38, 8.61]}}]}